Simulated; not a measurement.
{"formula": "CdGeP2", "space_group": "I-42d", "property": "relaxed structure and ground state", "method": {"name": "BLYP", "program": "dft", "in_general": "The crystal is relaxed with density functional theory in a plane-wave PAW code, using BLYP, a GGA functional, with spin. DFT starts from a learned potential's guess (PET-MAD or PET-OMat) where that lies near the starting structure, and from the starting structure too where the guess goes far. A few collinear magnetic orders are tried wherever a moment survives, and the relaxation keeps the starting symmetry unless such an order lowers it. All this is at 0 K, for perfectly ordered crystals, without zero-point energy, spin–orbit coupling, a Hubbard U or long-range dispersion forces."}, "values": {"volume_Å3_per_atom": 24.52, "density_g_per_cm3": 4.18, "formation_energy_eV_per_atom": -0.139, "band_gap_eV": 0.14, "least_direct_gap_eV": 0.14, "magnetic_order": "none"}, "structure": {"cell": {"a": 5.911, "c": 11.226}, "sites": [["Cd", "4a", 0, 0, 0], ["Ge", "4b", 0, 0, 0.5], ["P", "8d", 0.2817, 0.25, 0.125]], "relaxed_in": "BLYP", "starting_structure": "a measured one from the Crystallography Open Database", "before_relaxation": {"space_group": "I-42d", "cell": {"a": 5.738, "c": 10.765}, "sites": [["Cd", "4a", 0, 0, 0], ["Ge", "4b", 0, 0, 0.5], ["P", "8d", 0.2839, 0.25, 0.125]]}}, "measured": ["Measured at an unlisted temperature: a = 5.738 Å and c = 10.765 Å (Zeitschrift für Kristallographie 155, 319, 1981; COD 8103559). The relaxed volume is 10.7% larger. In the measured cell, the relaxed fractional coordinates put every atom within 0.02 Å of its measured place."], "notes_on_the_results": {"notes": ["Relaxed CdGeP₂: space group I-42d, 8 atoms in the primitive cell, 24.52 Å³ per atom, 4.18 g/cm³", "Neighbours: Cd has 4 P at 2.63 Å [CdP₄ tetrahedron, angles 107 to 116°]. Ge has 4 P at 2.41 Å [GeP₄ tetrahedron]. P has 2 Ge at 2.41 Å and 2 Cd at 2.63 Å.", "Formation energy: −0.139 eV per atom, from hcp Cd (space group P6_3/mmc), Ge (space group Fd-3m) and black P (space group Cmce; measured enthalpies start from red P or else from white P, which lies higher).", "Magnetism: no moments survive from a start with parallel spins.", "Band gap (BLYP): 0.14 eV, direct, at Γ."]}, "run_times": {"this_calculation": ["BLYP single point, 5 runs (8 atoms): from 2 s (75 k-points, light settings) to 8 s (75 k-points, spin-polarised) on 4 vCPUs (AMD EPYC), summing to 23 s.", "BLYP relaxation (8 atoms, 5×5×5 k-mesh, 7 steps): 19 s on 4 vCPUs (AMD EPYC).", "BLYP single point with band energies, 3 runs (8 atoms, 147 k-points): from 4 s (bands at 3 k-points) to 10 s (bands at 70 k-points) on 4 vCPUs (AMD EPYC), summing to 19 s.", "Together these used 4.1 vCPU-minutes."]}}